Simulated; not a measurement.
{"formula": "V2S3", "space_group": "P2_1/m", "property": "Bader charges", "method": {"name": "r²SCAN, with Bader's analysis of the density", "program": "our DFT code", "known_error": "In our tests on over 100 crystals, our DFT code's and VASP's mean charges of an element differed by 0.01 e in the median, and by about 0.3 e at most, in perchlorates, where our DFT code's match a calculation with all the electrons."}, "notes": ["Sites are numbered by element in the order of the structure's list, and are given only where an element's atoms differ by 0.05 e or more.", "A Bader charge is not an oxidation state: in a salt it's usually smaller, and in an alloy it also counts how the atoms share the space.", "Our own script averages the atoms' charges, and gives any maximum of the density on a bond between two like atoms of a non-metal or metalloid to those atoms.", "The remaining notes are on the crystal's structure and ground state.", "r²SCAN can choose the wrong magnetic order, or give one to a crystal that really has none."], "caution": "The crystal's structure or ground state is in some doubt; see the notes after the results.", "values": {"mean_charges_e": {"V": 1.49, "S": -0.99}, "charges_of_unlike_sites_e": {"S1": -0.99, "S2": -0.88, "S3": -1.1}, "mean_basin_volumes_Å3": {"V": 9.5, "S": 22.4}}, "structure": {"cell": {"a": 5.979, "b": 3.475, "c": 8.516, "beta": 102.98}, "sites": [["V", "2e", 0.115, 0.25, 0.1429], ["V", "2e", 0.2905, 0.25, 0.5097], ["S", "2e", 0.5176, 0.25, 0.3217], ["S", "2e", 0.7473, 0.25, -0.0015], ["S", "2e", 0.961, 0.25, 0.6541]], "relaxed_in": "r²SCAN", "starting_structure": "a calculated one, made by putting other elements into a structure from the Materials Project or the Crystallography Open Database and relaxing it with the learned potential PET-OMat"}, "ground_state": {"method": "r²SCAN", "program": "our DFT code", "energy_above_hull_meV_per_atom": 18, "magnetic_order": "antiferromagnetic"}, "notes_on_the_results": {"notes": ["The remaining notes are on the crystal's structure and ground state.", "Calculated moments can open a gap as narrow as this crystal's in one that is really a metal, as r²SCAN's do in TaSe₂, though a real gap may also be wider."]}, "run_times": {"this_property": ["Our DFT code, r²SCAN single point with Bader charges (20 atoms, 300 k-points, spin-polarised): 42 s on 16 vCPUs (AMD EPYC)."]}}